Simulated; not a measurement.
{"series": "The ions of M(NH2)(NEtMe)2, in the gas", "what_changes": "the central atom, M", "about": "These values are gathered from the members' own records, and the series may have further members that aren't given here. A pair of members is compared in the methods that have both. The methods disagree on it if two put it in opposite orders, each by more than any stated margin, and it's otherwise too close to tell if one is within that margin. Signs are counted likewise. A percentage is null where the mean size is within the margin. Agreement between methods doesn't show that they're right.", "quantities": [{"quantity": "the vertical ionisation energy, in eV", "methods_and_checks": ["Single points in PySCF, in a triple-zeta basis with diffuse functions (quadruple zeta for CCSD(T)), on ωB97X-D3(BJ) structures, with a shared spin–orbit shift and, unless the value is vertical, zero-point energy. A member may never have been made. The check that follows covers only the members that are marked as within it. On 24 measured vertical ionisation energies of transition metals' compounds (d⁰ and d¹⁰ halides and oxides, metallocenes and two carbonyls), ωB97M-V is off by a mean of 0.22 eV (2.3%), which passes the limit of 5% that was set beforehand, as do its trends."], "members": [{"member": "Sc(NH2)(NEtMe)2", "ωB97M-V": 7.6, "PBE0-D3(BJ)": 7.19, "r²SCAN-D4": 6.93, "B2GP-PLYP-D3(BJ)": 7.6}, {"member": "Y(NH2)(NEtMe)2", "ωB97M-V": 7.38, "PBE0-D3(BJ)": 6.93, "r²SCAN-D4": 6.65, "B2GP-PLYP-D3(BJ)": 7.38}, {"member": "La(NH2)(NEtMe)2", "ωB97M-V": 7.17, "PBE0-D3(BJ)": 6.7, "r²SCAN-D4": 6.42, "B2GP-PLYP-D3(BJ)": 7.15}], "agreement": {"margin": 0.05, "all methods": {"on_each_member's_sign": {"agree": 3, "disagree": 0}, "on_each_pair's_order": {"agree": 3, "disagree": 0}}, "PBE0-D3(BJ) against ωB97M-V": {"on_each_member's_sign": {"agree": 3, "disagree": 0}, "on_each_pair's_order": {"agree": 3, "disagree": 0}, "mean_difference": -0.443, "mean_absolute_difference_as_percent_of_the_mean_size": 6.0, "mean_absolute_difference_in_changes_between_members_as_percent_of_their_mean_size": 14.0}, "r²SCAN-D4 against ωB97M-V": {"on_each_member's_sign": {"agree": 3, "disagree": 0}, "on_each_pair's_order": {"agree": 3, "disagree": 0}, "mean_difference": -0.717, "mean_absolute_difference_as_percent_of_the_mean_size": 9.7, "mean_absolute_difference_in_changes_between_members_as_percent_of_their_mean_size": 18.6}, "B2GP-PLYP-D3(BJ) against ωB97M-V": {"on_each_member's_sign": {"agree": 3, "disagree": 0}, "on_each_pair's_order": {"agree": 3, "disagree": 0}, "mean_difference": -0.00667, "mean_absolute_difference_as_percent_of_the_mean_size": 0.1, "mean_absolute_difference_in_changes_between_members_as_percent_of_their_mean_size": 4.7}}}, {"quantity": "the adiabatic ionisation energy, in eV", "methods_and_checks": ["Single points in PySCF, in a triple-zeta basis with diffuse functions (quadruple zeta for CCSD(T)), on ωB97X-D3(BJ) structures, with a shared spin–orbit shift and, unless the value is vertical, zero-point energy. A member may never have been made. Each ion has the lowest form that any start reached. Other isomers weren't searched for, and may lie lower. The check that follows covers only the members that are marked as within it. On 23 measured adiabatic ionisation energies of transition metals' compounds (small oxides, carbonyls, Cp compounds and three monofluorides), ωB97M-V is off by a mean of 0.22 eV (2.9%), which passes the limit of 5% that was set beforehand, as do its trends."], "members": [{"member": "Sc(NH2)(NEtMe)2", "note": "Sc(NH2)(NEtMe)2⁺ has 2 new Sc–C contacts at a bonding distance (2.55, 2.76 Å). So this value isn't comparable with an intact ion's.", "ωB97M-V": 6.86, "PBE0-D3(BJ)": 6.68, "r²SCAN-D4": 6.55, "B2GP-PLYP-D3(BJ)": 6.84}, {"member": "Y(NH2)(NEtMe)2", "note": "Y(NH2)(NEtMe)2⁺ has 1 new Y–C contact at a bonding distance (2.74 Å). So this value isn't comparable with an intact ion's.", "ωB97M-V": 6.74, "PBE0-D3(BJ)": 6.57, "r²SCAN-D4": 6.42, "B2GP-PLYP-D3(BJ)": 6.73}, {"member": "La(NH2)(NEtMe)2", "ωB97M-V": 6.48, "PBE0-D3(BJ)": 6.36, "r²SCAN-D4": 6.27, "B2GP-PLYP-D3(BJ)": 6.48}], "agreement": {"margin": 0.05, "all methods": {"on_each_member's_sign": {"agree": 3, "disagree": 0}, "on_each_pair's_order": {"agree": 3, "disagree": 0}}, "PBE0-D3(BJ) against ωB97M-V": {"on_each_member's_sign": {"agree": 3, "disagree": 0}, "on_each_pair's_order": {"agree": 3, "disagree": 0}, "mean_difference": -0.157, "mean_absolute_difference_as_percent_of_the_mean_size": 2.3, "mean_absolute_difference_in_changes_between_members_as_percent_of_their_mean_size": 15.8}, "r²SCAN-D4 against ωB97M-V": {"on_each_member's_sign": {"agree": 3, "disagree": 0}, "on_each_pair's_order": {"agree": 3, "disagree": 0}, "mean_difference": -0.28, "mean_absolute_difference_as_percent_of_the_mean_size": 4.2, "mean_absolute_difference_in_changes_between_members_as_percent_of_their_mean_size": 28.9}, "B2GP-PLYP-D3(BJ) against ωB97M-V": {"on_each_member's_sign": {"agree": 3, "disagree": 0}, "on_each_pair's_order": {"agree": 3, "disagree": 0}, "mean_difference": -0.01, "mean_absolute_difference_as_percent_of_the_mean_size": 0.1, "mean_absolute_difference_in_changes_between_members_as_percent_of_their_mean_size": 5.3}}}, {"quantity": "the adiabatic electron affinity, in eV", "methods_and_checks": ["Single points in PySCF, in a triple-zeta basis with diffuse functions (quadruple zeta for CCSD(T)), on ωB97X-D3(BJ) structures, with a shared spin–orbit shift and, unless the value is vertical, zero-point energy. A member may never have been made. Each ion has the lowest form that any start reached. Other isomers weren't searched for, and may lie lower. The check that follows covers only the members that are marked as within it. On 36 measured adiabatic electron affinities of transition metals' compounds (mostly oxides and carbonyls, with only two halides), ωB97M-V is off by a mean of 0.20 eV (9.8%), which passes the limit of 12% that was set beforehand, as do its trends."], "members": [{"member": "Sc(NH2)(NEtMe)2", "ωB97M-V": 0.1, "PBE0-D3(BJ)": 0.25, "r²SCAN-D4": 0.32, "B2GP-PLYP-D3(BJ)": 0.17}, {"member": "Y(NH2)(NEtMe)2", "ωB97M-V": 0.23, "PBE0-D3(BJ)": 0.4, "r²SCAN-D4": 0.44, "B2GP-PLYP-D3(BJ)": 0.33}, {"member": "La(NH2)(NEtMe)2", "ωB97M-V": 0.22, "PBE0-D3(BJ)": 0.36, "r²SCAN-D4": 0.4, "B2GP-PLYP-D3(BJ)": 0.31}], "agreement": {"margin": 0.05, "all methods": {"on_each_member's_sign": {"agree": 3, "disagree": 0}, "on_each_pair's_order": {"agree": 2, "disagree": 0, "too_close_to_tell": 1}}, "PBE0-D3(BJ) against ωB97M-V": {"on_each_member's_sign": {"agree": 3, "disagree": 0}, "on_each_pair's_order": {"agree": 2, "disagree": 0, "too_close_to_tell": 1}, "mean_difference": 0.153, "mean_absolute_difference_as_percent_of_the_mean_size": 83.6, "mean_absolute_difference_in_changes_between_members_as_percent_of_their_mean_size": 23.1}, "r²SCAN-D4 against ωB97M-V": {"on_each_member's_sign": {"agree": 3, "disagree": 0}, "on_each_pair's_order": {"agree": 2, "disagree": 0, "too_close_to_tell": 1}, "mean_difference": 0.203, "mean_absolute_difference_as_percent_of_the_mean_size": 110.9, "mean_absolute_difference_in_changes_between_members_as_percent_of_their_mean_size": 30.8}, "B2GP-PLYP-D3(BJ) against ωB97M-V": {"on_each_member's_sign": {"agree": 3, "disagree": 0}, "on_each_pair's_order": {"agree": 2, "disagree": 0, "too_close_to_tell": 1}, "mean_difference": 0.0867, "mean_absolute_difference_as_percent_of_the_mean_size": 47.3, "mean_absolute_difference_in_changes_between_members_as_percent_of_their_mean_size": 23.1}}}, {"quantity": "the peak of the total cross section for ionisation by electrons, in Å²", "methods_and_checks": ["The binary-encounter-Bethe (BEB) model, on PySCF's Hartree–Fock orbitals with its threshold moved to DFT's ionisation energy, or on G₀W₀'s levels from ωB97X-D3(BJ). Both have core potentials beyond Ne. On 1 measured peak cross section of a transition metal's compound, BEB on Hartree–Fock's levels is off by 0.30 Å² (2.0%), but that is too few to judge."], "members": [{"member": "Sc(NH2)(NEtMe)2", "BEB on Hartree–Fock's levels": 27.1, "BEB on G₀W₀'s levels": 30.9}, {"member": "Y(NH2)(NEtMe)2", "BEB on Hartree–Fock's levels": 28.1, "BEB on G₀W₀'s levels": 32.1}, {"member": "La(NH2)(NEtMe)2", "BEB on Hartree–Fock's levels": 29.3, "BEB on G₀W₀'s levels": 33.7}], "agreement": {"BEB on G₀W₀'s levels against BEB on Hartree–Fock's levels": {"on_each_member's_sign": {"agree": 3, "disagree": 0}, "on_each_pair's_order": {"agree": 3, "disagree": 0}, "mean_difference": 4.07, "mean_absolute_difference_as_percent_of_the_mean_size": 14.4, "mean_absolute_difference_in_changes_between_members_as_percent_of_their_mean_size": 27.3}}}, {"quantity": "the mean static electronic polarisability, in Å³", "methods_and_checks": ["ωB97M-V without its VV10 term, in PySCF, with all electrons in x2c-TZVPPall and diffuse functions. The polarisability is the electronic part alone, from the dipole in small static fields. The check that follows covers only the members that are marked as within it. On 16 measured polarisabilities (of hydrides, halides, three metallocenes and OsO4), ωB97M-V is off by a mean of 0.31 Å³ (3.6%), which passes the limit of 6% that was set beforehand, as do its trends."], "members": [{"member": "Sc(NH2)(NEtMe)2", "ωB97M-V": 21.3}, {"member": "Y(NH2)(NEtMe)2", "ωB97M-V": 21.9}, {"member": "La(NH2)(NEtMe)2", "ωB97M-V": 23.3}]}]}